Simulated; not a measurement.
{"formula": "MnNi4In", "space_group": "F-43m", "property": "relaxed structure and formation energy", "method": {"name": "r²SCAN", "program": "dft", "known_error": "On magnetic metals in our tests, it missed measured formation enthalpies by 0.08 eV per atom and volumes by 2% on average. Its competing phases and elements may have used any of our builds. Put on one zero, their energies agreed within 0.13 meV per atom in nine of ten, but about one magnetic run in fifty ended in another state."}, "notes": ["A learned potential took the relaxation's first steps, and DFT finished it. No distortion of lower symmetry was looked for, except any that an order of spins or orbitals brings, so the crystal may be unstable against one.", "The hull is built from a list of measured and predicted phases of these elements, in the same method. Most of those were relaxed by a learned potential and then loosely by DFT, which in a few left the potential's cell as it was.", "In our tests the cohesive energies of 22 transition metals missed by 0.4 eV per atom on average, and a compound carries its elements' errors in proportion.", "The states at the Fermi level are averaged over about 0.1 eV.", "Our list of phases has no other structure of this formula, so none was compared.", "r²SCAN can give a metal moments that are too large, or that the real one lacks, and can choose the wrong order."], "structure": {"cell": {"a": 6.734}, "sites": [["Mn", "4a", 0, 0, 0], ["Ni", "16e", 0.625, 0.625, 0.625], ["In", "4c", 0.25, 0.25, 0.25]], "relaxed_in": "r²SCAN", "before_relaxation": {"source": "a calculated one from the Alexandria database", "space_group": "F-43m", "cell": {"a": 6.789}, "sites": [["Mn", "4a", 0, 0, 0], ["Ni", "16e", 0.6251, 0.6251, 0.6251], ["In", "4c", 0.25, 0.25, 0.25]]}}, "values": {"formation_energy_eV_per_atom": -0.132, "energy_above_hull_meV_per_atom": 77, "cohesive_energy_eV_per_atom": 4.17, "band_gap_eV": 0.0, "states_at_fermi_level_per_eV_per_atom": 0.6, "unenhanced_sommerfeld_coefficient_mJ_per_K2_per_mol_of_atoms": 1.42, "density_g_per_cm3": 8.8, "volume_Å3_per_atom": 12.72, "magnetic_order": "ferromagnetic", "kind_of_order_is_decided_in_this_method": true, "net_moment_μB_per_formula_unit": 5.68, "dimensions_of_bonding": 3, "is_polar": false, "nearest_neighbours_Å": {"Ni–Ni": 2.38, "Mn–Ni": 2.79, "Ni–In": 2.79}, "neighbours": {"Mn": "12 Ni at 2.79 Å and 4 In at 2.92 Å", "Ni": "6 Ni at 2.38 Å, 3 In at 2.79 Å and 3 Mn at 2.79 Å [icosahedron]", "In": "12 Ni at 2.79 Å and 4 Mn at 2.92 Å"}, "lowest_mixture_of_other_formulas": [{"formula": "MnNi3", "space_group": "Pm-3m", "share_of_atoms": 0.667, "formation_energy_eV_per_atom": -0.203, "structure_is_from": "the Materials Project"}, {"formula": "NiIn", "space_group": "P6/mmm", "share_of_atoms": 0.333, "formation_energy_eV_per_atom": -0.222, "structure_is_from": "the Materials Project"}], "energy_above_that_mixture_meV_per_atom": 77}, "notes_on_the_results": {"notes": ["The formation energy is relative to antiferromagnetic δ-Mn (lower in r²SCAN than its usual form), ferromagnetic fcc Ni and tetragonal In."]}, "run_times": {"relaxation_and_ground_state": ["The learned potential PET-OMat, first guess at the structure, which DFT may not use (6 atoms): 13 s on 4 vCPUs (AMD EPYC).", "r²SCAN single point, 6 runs (spin-polarised): from 6 s (6 atoms, 5×5×5 k-mesh) to 17 s (12 atoms, 256 k-points, light settings) on 4 vCPUs (AMD EPYC), summing to 65 s.", "r²SCAN single point, 3 runs (spin-polarised): from 12 s to 15 s (both of those: 24 atoms, 128 k-points, light settings) on 16 vCPUs, summing to 40 s.", "r²SCAN relaxation (6 atoms, 8×8×8 k-mesh, spin-polarised, 4 steps): 12 s on 4 vCPUs (AMD EPYC).", "r²SCAN relaxation (12 atoms, 256 k-points, spin-polarised, 4 steps): 16 s on 16 vCPUs (AMD EPYC).", "r²SCAN single point (6 atoms, 432 k-points, spin-polarised, light settings): 23 s on 4 vCPUs (AMD EPYC).", "r²SCAN single point with band energies (6 atoms, 11×11×11 k-mesh, bands at 108 k-points, spin-polarised): 24 s on 4 vCPUs (AMD EPYC).", "Together these used 24 vCPU-minutes."]}}